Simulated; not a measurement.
{"property": "energy of a planar fault in a random alloy", "host": "AlAs", "host_structure": "zinc-blende", "alloy": "Al(1−x)In(x)As at x = 0.5", "fault": "intrinsic stacking fault on (1 1 1)", "series": ["The intrinsic stacking fault on (1 1 1) in zinc-blende Al(1−x)In(x)As"], "definition": "The energy is the excess over the same cell before it slips, for each unit of area. It's the mean over six planes, each slipped in turn in its three directions, with no atoms changing places, and so with no segregation. The alloy is taken as random, in the host's structure, and needn't be stable so.", "method": "r²SCAN, with plane waves and PAW, in a leaning periodic cell of 144 atoms with no vacuum, and one fault in its 20 Å. The cell is a special quasirandom one of our own making, with as many guests in each plane, annealed so that their pairs, and the changes in those on slipping, are near a random alloy's. Its volume and atoms were relaxed. After each slip the atoms and the cell's height relaxed again. The plane waves faded out smoothly about a cutoff of 390 eV, with Gaussian smearing of 0.02 eV, and energies are taken to zero width. It was relaxed on 2×2×1 k-points, and its energy is on 3×3×1. The DFT code's search for lower electronic states ran on each final structure, and included magnetic ones. HSE06 and PBEsol repeated every slip as single points on r²SCAN's structures, at 300 and 300 eV. The structures were scaled by 0.999 for PBEsol, which brings the pure host to that functional's own volume. HSE06 took the coarser mesh, and its energies add r²SCAN's change from that to the finer one. There is no spin–orbit coupling, and no vibration or temperature. r²SCAN took 3 such cells, from different seeds, and the energy is their mean. The other methods took the first alone, and add r²SCAN's change from that to the mean. The details below are the first's.", "known_errors": "The changes from the pure host missed their check against six measured alloys, of Cu, Ag, Ni and Ge. All fell, as measured, but five fell too far, and the median error was 91% (19 mJ/m²). In Cu that can take the energy below zero, where the measured ones stay positive. The one semiconductor was GeSi, whose measured change is within its own error. Real alloys needn't be random. Denser k-meshes moved three metallic alloys' energies by about 2 mJ/m² or less, which is up to a third of a small one. Six pure metals in this short cell were within 3 mJ/m² of their own records, which is 16% for Ag. Dilute cells from different seeds can be alike, and then understate the error.", "fault_energy_mJ_per_m2": {"r2SCAN": 25.0, "HSE06": 22.2, "PBEsol": 22.4}, "agreement": "The methods agree on the sign. They span 2.8, or 12% of their mean size.", "by_cell_r2SCAN_mJ_per_m2": [24.6, 25.8, 24.6], "by_slip_mJ_per_m2": {"r2SCAN": [21.0, 24.8, 24.3, 22.5, 24.2, 19.1, 28.0, 17.8, 21.4, 33.3, 22.1, 20.7, 22.0, 27.4, 32.5, 23.4, 17.8, 39.9], "HSE06": [18.3, 22.0, 21.6, 19.8, 21.5, 16.6, 25.1, 15.2, 18.7, 30.2, 19.5, 18.0, 19.3, 24.5, 29.4, 20.6, 15.2, 36.6], "PBEsol": [18.7, 22.0, 21.6, 19.9, 21.8, 17.1, 24.8, 16.5, 19.3, 29.2, 20.2, 18.8, 20.5, 24.8, 28.8, 21.1, 16.0, 34.9]}, "standard_deviation_of_single_slips_r2SCAN_mJ_per_m2": 5.8, "at_the_fault_r2SCAN": {"on_the_coarser_mesh_mJ_per_m2": 24.6, "expansion_along_the_normal_ang": 0.024, "bonds_across_a_plane": {"Al–As": {"count": 18.0, "mean_ang": 2.477}, "As–In": {"count": 18.0, "mean_ang": 2.632}}}, "before_the_slip_r2SCAN": {"a_ang": 5.888, "a_over_the_host's": 1.0369, "bonds_in_the_cell": {"Al–As": {"count": 144.0, "mean_ang": 2.477}, "As–In": {"count": 144.0, "mean_ang": 2.628}}, "mean_bader_charges_e": {"Al": 2.09, "In": 0.85, "As": -1.47}, "cell_ang": [[12.491, -7.212, 0.0], [0.0, 14.423, 0.0], [0.0, 0.0, 20.398]], "atoms_ang": ["Al 2.132 1.208 0.353", "Al 4.205 4.787 0.471", "In 6.145 1.201 0.395", "Al 8.252 4.854 0.359", "In 10.353 1.210 0.410", "In 0.004 12.057 0.365", "In 2.188 8.406 0.495", "Al 4.199 -2.438 0.418", "Al 6.287 8.401 0.476", "Al 8.290 -2.442 0.500", "In 10.376 -5.999 0.395", "In 0.065 4.810 0.455", "As 2.161 1.278 2.835", "As 4.151 4.801 2.979", "As 6.066 1.226 3.013", "As 8.160 4.886 2.832", "As 10.370 1.073 3.028", "As -0.017 12.000 2.975", "As 2.251 8.323 3.119", "As 4.175 -2.591 2.879", "As 6.303 8.407 2.974", "As 8.446 -2.452 2.979", "As 10.326 -5.904 3.018", "As 0.063 4.987 3.074", "Al 4.105 2.449 3.815", "Al 6.175 6.040 3.770", "In 8.254 2.433 3.773", "In 10.327 6.028 3.785", "In 0.033 9.530 3.854", "In 2.146 -1.185 3.794", "Al 4.261 9.543 3.820", "In 6.236 -1.264 3.828", "Al 8.305 -4.776 3.829", "Al 10.438 -1.242 3.870", "In 0.034 2.481 3.842", "Al 2.155 5.991 3.891", "As 4.010 2.344 6.304", "As 6.122 6.065 6.262", "As 8.271 2.409 6.373", "As 10.410 6.028 6.383", "As 0.028 9.460 6.458", "As 2.190 -1.166 6.425", "As 4.319 9.518 6.308", "As 6.111 -1.266 6.453", "As 8.336 -4.644 6.310", "As 10.522 -1.267 6.366", "As 0.011 2.557 6.471", "As 2.120 5.971 6.381", "In 0.036 0.065 7.273", "Al 2.099 3.620 7.236", "Al 4.158 0.039 7.235", "In 6.137 3.620 7.255", "In 8.325 -0.061 7.213", "In 10.414 3.578 7.280", "Al 0.066 7.125 7.202", "In 2.175 10.754 7.225", "Al 4.128 7.194 7.178", "Al 6.248 -3.615 7.175", "In 8.270 7.283 7.210", "Al 10.403 -3.594 7.205", "As 0.048 0.128 9.893", "As 2.221 3.539 9.717", "As 4.175 0.141 9.717", "As 6.254 3.646 9.914", "As 8.219 0.076 9.826", "As 10.317 3.687 9.879", "As 0.093 7.235 9.671", "As 2.078 10.704 9.843", "As 4.044 7.114 9.679", "As 6.220 -3.630 9.625", "As 8.413 7.155 9.843", "As 10.382 -3.743 9.683", "Al 2.138 1.232 10.595", "Al 4.167 4.793 10.571", "Al 6.208 1.255 10.628", "Al 8.317 4.834 10.660", "In 10.435 1.198 10.658", "In 0.006 12.061 10.738", "Al 2.086 8.370 10.612", "In 4.166 -2.350 10.640", "In 6.190 8.360 10.579", "In 8.305 -2.416 10.637", "Al 10.424 -6.044 10.626", "In 0.027 4.754 10.549", "As 2.104 1.074 13.059", "As 4.141 4.793 13.029", "As 6.269 1.082 13.094", "As 8.463 4.870 13.117", "As 10.557 1.154 13.279", "As 0.020 12.038 13.370", "As 2.051 8.552 13.116", "As 4.150 -2.379 13.290", "As 6.083 8.503 13.187", "As 8.291 -2.292 13.275", "As 10.387 -6.133 13.101", "As -0.132 4.834 13.171", "In 4.176 2.358 14.039", "In 6.261 6.013 13.998", "In 8.360 2.399 14.030", "Al 10.444 6.013 14.068", "Al 0.017 9.660 14.044", "Al 2.092 -1.193 14.036", "Al 4.091 9.666 13.988", "Al 6.198 -1.200 14.034", "In 8.304 -4.816 14.031", "Al 10.380 -1.188 14.004", "In 0.011 2.352 14.017", "In 2.052 6.052 13.996", "As 4.216 2.411 16.698", "As 6.382 5.916 16.621", "As 8.302 2.544 16.669", "As 10.440 6.063 16.583", "As -0.135 9.717 16.506", "As 2.076 -1.024 16.503", "As 4.124 9.573 16.443", "As 6.091 -1.132 16.500", "As 8.322 -4.972 16.642", "As 10.371 -1.220 16.440", "As 0.148 2.350 16.656", "As 2.114 5.852 16.616", "Al 0.021 0.018 17.400", "Al 2.157 3.545 17.475", "Al 4.113 0.032 17.420", "Al 6.242 3.622 17.476", "In 8.272 0.016 17.408", "Al 10.360 3.699 17.396", "In 0.001 7.229 17.357", "In 2.059 10.897 17.355", "In 4.229 7.151 17.463", "In 6.220 -3.607 17.447", "Al 8.358 7.136 17.447", "In 10.439 -3.641 17.424", "As 0.096 0.109 19.872", "As 2.233 3.561 19.957", "As 4.049 -0.118 19.902", "As 6.226 3.697 19.946", "As 8.255 -0.150 20.026", "As 10.276 3.699 19.880", "As 0.039 7.261 19.959", "As 2.203 10.855 19.975", "As 4.322 7.131 20.095", "As 6.251 -3.643 20.108", "As 8.229 7.173 19.921", "As 10.319 -3.504 20.030"]}, "run_times": ["r²SCAN relaxation of the perfect crystal, in the DFT code (2 atoms): 7 s on 8 vCPUs (AMD EPYC).", "r²SCAN relaxation and single point of the perfect alloy, in the DFT code, 3 runs (144 atoms): 645 to 1,247 s each on 16 vCPUs (AMD EPYC, Intel Xeon).", "r²SCAN relaxation and single point of the alloy, slipped on one plane, in the DFT code, 54 runs (144 atoms): 483 to 2,877 s each on 16 vCPUs (AMD EPYC, AMD EPYC 9755, Intel Xeon, Intel Xeon 6975P-C).", "HSE06 single points on r²SCAN's structures, in the DFT code (144 atoms): 252 s on one H100.", "PBEsol search for the perfect crystal's volume, in the DFT code (2 atoms): 4 s on 8 vCPUs (AMD EPYC).", "PBEsol single points on r²SCAN's structures, in the DFT code, 19 runs (144 atoms): 134 to 828 s each on 16 vCPUs (AMD EPYC, Intel Xeon, Intel Xeon 6975P-C, Intel Xeon Platinum 8488C)."]}